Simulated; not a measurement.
{"formula": "MgAgAu14", "space_group": "P4/mmm", "property": "plasma frequency and Fermi velocity", "method": {"name": "r²SCAN", "program": "The DFT code and BoltzTraP2 26.3.1", "known_error": "In our tests on 28 metals, its plasma frequencies missed the measured ones by 13% in the median and were mostly too high, most of all in the magnets Fe and FeSn, at 1.7 and 2.6 times the measured."}, "notes": ["BoltzTraP2 interpolated the bands from 3300 irreducible k-points. The sums over the Fermi surface are at 300 K, without spin–orbit coupling. The plasma frequency is Drude's, unscreened. All electrons are taken to have one mean free path λ, which isn't calculated. Correlations that make electrons heavier are left out."], "structure": {"cell": {"a": 5.807, "c": 8.278}, "sites": [["Mg", "1a", 0, 0, 0], ["Ag", "1c", 0.5, 0.5, 0], ["Au", "1b", 0, 0, 0.5], ["Au", "1d", 0.5, 0.5, 0.5], ["Au", "2e", 0, 0.5, 0.5], ["Au", "2f", 0, 0.5, 0], ["Au", "8r", 0.2482, 0.2482, 0.2468]], "relaxed_in": "r²SCAN", "starting_structure": "a calculated one from the Alexandria database"}, "values": {"plasma_frequency_eV": 7.3, "rms_fermi_velocity_1e5_m_per_s": 11.4, "resistivity_times_mean_free_path_1e-16_ohm_m2": 10.9, "lowest_plasma_frequency_eV": 7.29, "highest_plasma_frequency_eV": 7.33, "resistivity_times_mean_free_path_along_best_axis_1e-16_ohm_m2": 10.8, "resistivity_times_mean_free_path_along_worst_axis_1e-16_ohm_m2": 11.0}, "ground_state": {"method": "r²SCAN", "program": "dft", "energy_above_hull_meV_per_atom": 5, "magnetic_order": "none"}, "notes_on_the_results": {"notes": ["The plasma frequency is 7.29 eV in the ab plane and 7.33 along c, with a root mean square of 7.30. On their own k-mesh, these sums have 0.27 states per eV and atom at the Fermi level.", "The resistivity times λ is 11.0 × 10⁻¹⁶ Ω m² in the ab plane and 10.8 along c, with a harmonic mean of 10.9."]}, "run_times": {"this_property": ["r²SCAN single point with band energies, 18 runs (16 atoms, 150 k-points): from 14 s (bands at 39 k-points) to 45 s (bands at 320 k-points) on 16 vCPUs, summing to 8.8 min.", "BoltzTraP2, band interpolation and Boltzmann transport, 5 runs (16 atoms, 8 bands): from 13 s (39 irreducible k-points) to 22 s (1,224 irreducible k-points) on 4 vCPUs (AMD EPYC), summing to 84 s.", "BoltzTraP2, band interpolation and Boltzmann transport (16 atoms, 8 bands, 3,300 irreducible k-points): 58 s on 32 vCPUs (Intel Xeon).", "Together these used 3.0 vCPU-hours."]}}